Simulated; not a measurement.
{"formula": "Ag2CdSiS4", "space_group": "Pmn2_1", "property": "point defect", "of": {"defect": "Al on Si's site"}, "method": {"name": "HSE06 supercell at one k-point, with the atoms held where r²SCAN left them after a search in PBEsol, and corrected for its size", "program": "VASP 6.6.1, with our DFT code for the band gap and the permittivities, and pydefect 0.10.1 for the correction", "known_error": "Only two deep acceptors' levels were checked, which were 0.06 and 0.13 eV deeper than measured."}, "notes": ["Charges from +3 to −1 were calculated, in a supercell of 48 atoms whose images lie 9.7 Å apart. There, at one mean-value k-point, away from Γ, VASP relaxed 14 defect structures with PBEsol, and then, with r²SCAN, the best at each charge that the defect held. A relaxation stops, often at its first step in the second functional, once it is predicted to gain under 4 meV more in the first or 8 meV in the second, and that gain is counted. One that runs out of steps may have up to 50 meV left. The size correction (after Kumagai and Oba) uses a static permittivity of 8.1 to 9.3 by axis.", "Only the nearest neighbours are listed, so longer bonds may be left out.", "The remaining notes are on the crystal's structure and ground state.", "r²SCAN puts Cu's and Ag's filled d levels too high, so such a compound's gap is typically 0.6 to 1.1 eV too narrow, and can close."], "caution": "Some of these results are doubtful; see the notes after them.", "values": {"host_band_gap_eV": 2.2, "stable_charges": [0, -1], "transition_levels": [{"charges": "0/-1", "above_valence_band_eV": null, "below_conduction_band_eV": null}]}, "structure": {"cell": {"a": 7.649, "b": 7.043, "c": 6.607}, "sites": [["Ag", "4b", 0.2397, 0.1732, 0], ["Cd", "2a", 0, 0.3631, 0.4813], ["Si", "2a", 0, 0.6766, 0.9833], ["S", "2a", 0, 0.3945, 0.8677], ["S", "2a", 0, 0.6814, 0.3056], ["S", "4b", 0.2263, 0.828, 0.8799]], "relaxed_in": "r²SCAN", "starting_structure": "a calculated one from the Materials Cloud three-dimensional crystals database, as copied in the data set Massive Atomic Diversity"}, "ground_state": {"method": "r²SCAN", "program": "our DFT code", "energy_above_hull_meV_per_atom": 0, "magnetic_order": "none"}, "notes_on_the_results": {"notes": ["VASP then ran HSE06 on two of the defect's structures and on the perfect cell, with the atoms held. Those are the states that were stable in r²SCAN or might become so, and the hybrid hasn't tested any other charge. The valence-band top is the perfect cell's highest level, moved by r²SCAN's step from its k-point to the true top, and the gap of 2.2 eV is HSE06's by our DFT code.", "A carrier that is widely spread in r²SCAN isn't shown to be localised in the hybrid. In so small a cell its exchange with itself and the size correction then make its level too deep, so that isn't settled. In our tests such acceptors came out 0.15 to 0.35 eV deeper than measured.", "As the Fermi level rises through the gap, the defect's charge goes from 0 to −1. (0/−1) isn't settled, and came out 0.16 eV above the valence-band top and 2.04 eV below the conduction-band bottom. No positive state was found to be stable in the gap.", "Counting from the valence-band top, the study from r²SCAN's energies, in the same gap, has (0/−1) not settled.", "At a charge of −1, it has 4 S at 2.24 Å, where Si had 4 S at 2.14 Å. At a charge of 0, with one unpaired electron and 40% of the atoms' spin on three S and one Ag, it has 4 S at 2.24 Å, where Si had 4 S at 2.14 Å.", "At a charge of 0 the structure wasn't relaxed in the hybrid, and may spread the hole too far in so polar a crystal, so its level may be deeper."]}, "run_times": {"this_property": ["Our DFT code, r²SCAN single point (16 atoms, 36 k-points): 16 s on 4 vCPUs (AMD EPYC).", "Our DFT code, HSE06 single point (16 atoms, 36 k-points): 73 s on 16 vCPUs (AMD EPYC).", "Our DFT code, r²SCAN single point with band energies (16 atoms, 54 k-points, bands at 4 k-points): 20 s on 4 vCPUs (AMD EPYC).", "Our DFT code, r²SCAN DFPT Γ-point phonons, permittivity and Born charges with their ground state (16 atoms, 48 k-points, further k-points of its own for the field's response): 98 s on 16 vCPUs (AMD EPYC).", "pydefect, finite-size charge corrections, 19 runs: 2 to 3 s each on 4 vCPUs, summing to 40 s.", "Its runs, timed or not, include those on the perfect crystal, and the semilocal search for the defect's structures."]}}